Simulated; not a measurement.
{"formula": "Ni2I3Cl", "space_group": "C2/m", "property": "electric field gradients and quadrupole couplings", "method": {"name": "r²SCAN+U+rVV10 (U = 2.4 eV on Ni)", "program": "our DFT code", "known_error": "In our tests on 74 crystals, none a known magnet or with a U, 83 quadrupole couplings lay typically 10% from the measured ones, but small ones can be far off, and in four salts with nearly degenerate d orbitals Fe's Mössbauer splittings were mostly 1.6 to 3 times too large."}, "notes": ["The gradients are for atoms at rest. Vzz is the tensor's principal value of largest size. A coupling is the size of eQVzz/h, for the isotope's tabulated quadrupole moment Q (Stone, IAEA, INDC(NDS)-0833, 2021). A site's number counts its element's sites in the structure's order.", "Spin–orbit coupling is left out, which can move the gradients at and beside I. In our tests it moved some heavy elements' by next to nothing, and Bi's in Bi₂Se₃ by over half.", "The gradients are those of the magnetic state, whose order, uneven filling of the orbitals or slight distortion can give a site a gradient or an asymmetry that the structure's symmetry forbids. Where it makes a site's atoms differ, the largest is given. An NQR line leaves out the hyperfine field of that order, which would split it.", "The remaining notes are on the crystal's structure and ground state.", "In our tests on five chlorides and bromides, the gap in r²SCAN with a U was up to 1.5 eV too narrow.", "r²SCAN+U+rVV10 can choose the wrong magnetic order, or give one to a crystal that really has none."], "caution": "Some of these results are doubtful; see the notes after them.", "values": {"sites": {"Ni1": {"Vzz_1e21_V_per_m2": -2.89, "asymmetry": 0.07, "isotope": "61Ni", "quadrupole_coupling_size_MHz": 11.3, "highest_NQR_line_MHz": 5.66}, "Ni2": {"Vzz_1e21_V_per_m2": 2.32, "asymmetry": 0.25, "isotope": "61Ni", "quadrupole_coupling_size_MHz": 9.08, "highest_NQR_line_MHz": 4.59}, "I1": {"Vzz_1e21_V_per_m2": -4.37, "asymmetry": 0.7, "isotope": "127I", "quadrupole_coupling_size_MHz": 72.7, "highest_NQR_line_MHz": 20.2}, "I2": {"Vzz_1e21_V_per_m2": -4.93, "asymmetry": 0.31, "isotope": "127I", "quadrupole_coupling_size_MHz": 82.0, "highest_NQR_line_MHz": 24.2}, "I3": {"Vzz_1e21_V_per_m2": -6.15, "asymmetry": 0.61, "isotope": "127I", "quadrupole_coupling_size_MHz": 102, "highest_NQR_line_MHz": 28.9}, "Cl": {"Vzz_1e21_V_per_m2": -5.88, "asymmetry": 0.3, "Vzz_axis": "at 67° to its shortest bond (to Ni)", "isotope": "35Cl", "quadrupole_coupling_size_MHz": 11.6, "highest_NQR_line_MHz": 5.89}}}, "structure": {"cell": {"a": 17.169, "b": 3.856, "c": 13.145, "beta": 128.29}, "sites": [["Ni", "4i", 0.2411, 0, 0.1209], ["Ni", "4i", 0.2572, 0, 0.6348], ["I", "4i", 0.1213, 0, 0.1887], ["I", "4i", 0.3648, 0, 0.5398], ["I", "4i", 0.3696, 0, 0.0671], ["Cl", "4i", 0.1698, 0, 0.7265]], "relaxed_in": "r²SCAN+U+rVV10 (U = 2.4 eV on Ni)", "starting_structure": "a calculated one from the Alexandria database"}, "ground_state": {"method": "r²SCAN+U+rVV10", "program": "our DFT code", "energy_above_hull_meV_per_atom": 31, "magnetic_order": "antiferromagnetic"}, "notes_on_the_results": {"notes": ["By Löwdin's projections, Cl's p orbital along the axis of Vzz holds 1.91 electrons, and the two across it 1.83 each on average. These counts move charge from anions to cations, so they compare only between sites with like neighbours, and to about 0.03 electron. In our tests an imbalance of under 0.2 electron followed the gradient poorly.", "The gradient at Ni1 and Ni2 is less sure than the known error says. In our repeats of gradients over 0.3 × 10²¹ V/m² that passed our other checks, our DFT code's and VASP's sizes differed by over a quarter at 17 of 48 sites of Ni and 12 of 44 of Ir, against 4% of all others."]}, "run_times": {"this_property": ["Our DFT code, r²SCAN+U+rVV10 single point with electric field gradients (24 atoms, 60 k-points, spin-polarised): 2.6 min on 16 vCPUs (Intel Xeon).", "Our DFT code, r²SCAN+U+rVV10 single point (24 atoms, 60 k-points, spin-polarised): 2.2 min on 16 vCPUs (Intel Xeon).", "Together these used 77 vCPU-minutes."]}}